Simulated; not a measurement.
{"formula": "BaAg2GeF8", "space_group": "P2/m", "property": "elastic stiffness", "method": {"name": "r²SCAN, from the stresses under strains of about 1% with the atoms relaxed, at 0 K", "program": "dft", "known_error": "In our tests of r²SCAN on semiconductors and insulators without moments, the bulk modulus was typically 6% from the measured one (167 crystals), and the shear modulus 4%, mostly too high (57)."}, "notes": ["The constants are the independent ones, in Voigt's notation, with x along a and y in the plane of a and b.", "The first three moduli are a polycrystal's, as Hill's means of Reuss's and Voigt's bounds, and they give the sound speeds and the Debye temperature. The hydrostatic bulk modulus is a single crystal's, in the limit of zero pressure. The minimum conductivity is Cahill's estimate of what vibrations alone would carry in the same solid fully disordered, at high temperature, and isn't the crystal's.", "An elastically stable crystal can still have unstable vibrations.", "The remaining notes are on the crystal's structure and ground state.", "r²SCAN puts Cu's and Ag's filled d levels too high, so such a compound's gap is typically 1 to 2 eV too narrow, and can close."], "caution": "Some of these results are doubtful; see the notes after them.", "structure": {"cell": {"a": 4.515, "b": 7.546, "c": 5.459, "beta": 98.75}, "sites": [["Ag", "2i", 0, 0.2561, 0], ["Ba", "1g", 0.5, 0, 0.5], ["Ge", "1h", 0.5, 0.5, 0.5], ["F", "2m", 0.0435, 0, 0.7584], ["F", "2n", 0.1518, 0.5, 0.2909], ["F", "4o", 0.375, 0.3253, 0.6883]], "relaxed_in": "r²SCAN", "starting_structure": "a calculated one from the Alexandria database"}, "values": {"bulk_modulus_GPa": 41.2, "shear_modulus_GPa": 11.7, "young_modulus_GPa": 32.1, "poisson_ratio": 0.37, "elastically_stable": true, "elastic_constants_GPa": {"C11": 80.3, "C12": 35.6, "C13": 29.5, "C22": 119, "C23": 35.8, "C33": 54.0, "C44": 8.7, "C55": 8.7, "C66": 6.3, "C15": -8.9, "C25": -3.2, "C35": -12.1, "C46": -2.4}, "density_g_per_cm3": 5.22, "hydrostatic_bulk_modulus_GPa": 31.9, "bulk_modulus_bounds_GPa": [31.9, 50.6], "shear_modulus_bounds_GPa": [8.5, 14.9], "universal_anisotropy_index": 4.4, "bulk_over_shear_modulus": 3.53, "young_moduli_along_x_y_z_GPa": [59.8, 86.2, 27.7], "linear_compressibilities_along_x_y_z_per_TPa": [8.51, 0.05, 22.9], "longitudinal_sound_speed_km_per_s": 3.3, "transverse_sound_speed_km_per_s": 1.5, "mean_sound_speed_km_per_s": 1.69, "debye_temperature_K": 202, "minimum_lattice_thermal_conductivity_W_per_m_K": 0.57}, "ground_state": {"method": "r²SCAN", "program": "dft", "energy_above_hull_meV_per_atom": 87, "magnetic_order": "none"}, "notes_on_the_results": {"notes": ["The crystal is so anisotropic that its polycrystal's moduli are only a rough guide."]}, "run_times": {"this_property": ["r²SCAN relaxation in a fixed cell for the elastic constants, 9 runs (12 atoms, 120 k-points): from 9 s (4 steps) to 19 s (5 steps) on 16 vCPUs (AMD EPYC), summing to 2.3 min."]}}